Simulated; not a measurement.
{"formula": "Sr2Co2O5", "space_group": "C2", "property": "refractive index and optical absorption", "method": {"name": "r²SCAN+U by independent particles, moved to HSE06's gap, without excitons, local fields, phonons or spin–orbit coupling", "program": "dft", "known_error": "We have no test on magnets, and in our tests on 54 other crystals with direct gaps over 1.2 eV, it missed the refractive index measured below the gap by 3% on average."}, "notes": ["In a magnet one shift for all transitions is crude, and those within an ion's own shell, which colour many such crystals, are missing.", "The onsets share the error of HSE06's gap. In our tests on 44 magnetic insulators of 3d metals, HSE06 missed the measured gap, mostly an edge of absorption, by 0.7 eV on average, and was usually too wide.", "Coordinates of k are in the reciprocal axes of the conventional cell.", "The remaining notes are on the crystal's structure and ground state.", "In our tests on oxides, the gap in r²SCAN with a U missed measured ones by 0.5 eV on average, and was about as often too wide as too narrow.", "r²SCAN+U can choose the wrong magnetic order, or give one to a crystal that really has none."], "caution": "The crystal's structure or ground state is in some doubt; see the notes after the results.", "structure": {"cell": {"a": 9.701, "b": 5.535, "c": 5.575, "beta": 123.34}, "sites": [["Sr", "2a", 0, 0, 0], ["Sr", "2b", 0, 0.4934, 0.5], ["Co", "4c", 0.2294, 0.5081, 0.2076], ["O", "2a", 0, 0.4942, 0], ["O", "4c", 0.1796, 0.1844, 0.4776], ["O", "4c", 0.2061, 0.7581, 0.9233]], "relaxed_in": "r²SCAN+U (U = 2.3 eV on Co)", "starting_structure": "a calculated one from the Alexandria database"}, "values": {"refractive_index_at_long_wavelengths": 2.07, "electronic_permittivity": 4.28, "refractive_index_at_589_nm": 2.16, "refractive_index_at_589_nm_by_polarisation": {"at 10° from a": 2.1, "along b": 2.17, "nearly perpendicular to the ab plane": 2.22}, "birefringence_at_long_wavelengths": 0.106, "birefringence_at_589_nm": 0.128, "abbe_number": 14, "onset_of_direct_absorption_at_1_per_μm_eV": 3.58, "onset_above_band_gap_eV": 0.09, "onset_of_direct_absorption_at_10_per_μm_eV": 3.74, "direct_absorption_at_589_nm_per_μm": 0, "efficiency_of_an_ideal_solar_cell_0.5_μm_thick_by_direct_absorption_percent": 0.9}, "ground_state": {"method": "r²SCAN+U", "program": "dft", "energy_above_hull_meV_per_atom": 58, "magnetic_order": "antiferromagnetic"}, "notes_on_the_results": {"notes": ["Every transition is moved up by 1.38 eV, which makes the least direct gap 3.58 eV, as in HSE06. The band gap in HSE06 is 3.50 eV, and without phonons nothing is absorbed between the two.", "The transition across r²SCAN+U's least direct gap, at a point near k = (0.2, 0.63, −0.36), is weak: its Kane energy 2|p|²/m is 0.04 eV, as a mean over polarisations. No transition at that point up to 3.0 eV higher has a mean Kane energy of 1 eV.", "Some polarisation reaches 1 per μm at 3.58 eV, and at 3.67 eV all of them do, a spread of 0.10 eV. The first polarisation lies along b and the last nearly perpendicular to the bc plane, 90° apart.", "Up to 11 eV, the mean ε₂, smoothed by 0.1 eV, has peaks of 5.8 at 5.3 eV and 3.3 at 9.9 eV.", "The remaining notes are on the crystal's structure and ground state.", "Another structure of this formula, one from the Materials Project in space group Pnma, lies 57 meV per atom below the crystal."]}, "run_times": {"this_property": ["HSE06 single point with band energies (9 atoms, 60 k-points, bands at 8 k-points, spin-polarised): 58 s on 16 vCPUs (Intel Xeon).", "r²SCAN+U single point with independent-particle optics (9 atoms, 300 k-points, 150-point k-mesh for the optics, 90 bands, k·p interpolation between the k-points, spin-polarised): 1.8 min on 16 vCPUs (Intel Xeon).", "r²SCAN+U single point with independent-particle optics (9 atoms, 300 k-points, 1 k-point for the optics, 34 empty bands, spin-polarised): 1.8 min on 16 vCPUs (Intel Xeon).", "Together these used 73 vCPU-minutes."]}}